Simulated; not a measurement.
{"formula": "Nb3O2Cl5", "space_group": "Pnnm", "property": "band gap", "method": {"name": "HSE06, without phonons or spin–orbit coupling, but for the values that name the coupling", "program": "dft", "known_error": "We have no test on such crystals, and in our tests on other compounds of early transition metals HSE06 was usually wider than the measured gap, mostly an edge of absorption, by 0.4 to 1.0 eV."}, "notes": ["HSE06's band edges were sought on its k-mesh, at points where the ground state's bands lie at or near their edges, and where its own levels pointed to a narrower gap. So a place that symmetry doesn't fix is usually taken from those bands, and is only rough.", "Coordinates of k are in the reciprocal axes of the conventional cell."], "values": {"band_gap_eV": 1.82, "gap_type": "indirect, but nearly direct", "valence_top_at": "near k = (0.22, 0, 0)", "conduction_bottom_at": "Γ", "least_direct_gap_eV": 1.83, "least_direct_gap_at": "Γ", "band_gap_with_spin_orbit_eV": 1.82}, "structure": {"cell": {"a": 8.091, "b": 14.679, "c": 6.728}, "sites": [["Nb", "4g", 0.027, 0.136, 0], ["Nb", "8h", 0.2388, 0.2399, 0.2104], ["O", "8h", 0.0098, 0.7738, 0.2204], ["Cl", "4e", 0, 0, 0.2385], ["Cl", "4g", 0.2094, 0.3725, 0], ["Cl", "4g", 0.2277, 0.6305, 0], ["Cl", "4g", 0.2946, 0.8578, 0], ["Cl", "4g", 0.3273, 0.1123, 0]], "relaxed_in": "r²SCAN", "starting_structure": "a measured one from the Crystallography Open Database"}, "ground_state": {"method": "r²SCAN", "program": "dft", "energy_above_hull_meV_per_atom": 0, "band_gap_eV": 1.08, "magnetic_order": "none"}, "notes_on_the_results": {"notes": ["At their nearest, the two edges' k-points lie 0.17 Å⁻¹ apart.", "Spin–orbit coupling doesn't change the gap in r²SCAN on this structure, and so is taken not to change HSE06's."]}, "run_times": {"this_property": ["HSE06 single point with band energies (40 atoms, 12 k-points, bands at 7 k-points): 40 s on 32 vCPUs (AMD EPYC).", "r²SCAN+SOC single point with band energies (40 atoms, 18 k-points, with a search for the band edges over many further k-points): 56 s on 16 vCPUs (AMD EPYC).", "Together these used 36 vCPU-minutes.", "Of these, the runs added for a study of the band edges with spin–orbit coupling (methods run: r²SCAN+SOC) used 15 vCPU-minutes.", "A calculation may also rest on runs that weren't added for it."]}}